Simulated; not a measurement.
{"formula": "Sc2TiIn", "space_group": "Cmcm", "property": "a calculation that gave no result", "of": {"calculation": "magnetocrystalline anisotropy", "settings": {"functional": "r2SCAN", "self-consistent": false}}, "method": {"name": "magnetocrystalline anisotropy, for the crystal as relaxed in r²SCAN", "program": "dft"}, "notes": ["The remaining notes are on the crystal's structure and ground state.", "r²SCAN can give a metal moments that are too large, or that the real one lacks, and can choose the wrong order."], "structure": {"cell": {"a": 6.617, "b": 10.444, "c": 5.049}, "sites": [["Sc", "8g", 0.2528, 0.1008, 0.25], ["Ti", "4c", 0, 0.8603, 0.25], ["In", "4c", 0, 0.3386, 0.25]], "relaxed_in": "r²SCAN", "starting_structure": "a calculated one from the Open Quantum Materials Database"}, "ground_state": {"method": "r²SCAN", "program": "dft", "energy_above_hull_meV_per_atom": 24, "magnetic_order": "antiferromagnetic"}, "notes_on_the_results": {"notes": ["The anisotropy is not settled, since the spins' response to spin–orbit coupling could not be solved."]}, "run_times": {"this_calculation": ["r²SCAN single point with force-theorem magnetic anisotropy, stopped by an error (16 atoms, 108 k-points, spin-polarised): 40 s on 16 vCPUs (AMD EPYC)."]}}